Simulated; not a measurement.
{"formula": "Si2ON2", "space_group": "Cmc2_1", "property": "a dopant's or impurity's charge states, levels and formation energy", "of": {"defect": "interstitial Al"}, "series": ["Guests between the atoms in Si2ON2 (Cmc2_1)", "Al between the atoms in different crystals"], "results": {"r²SCAN": {"method": {"name": "r²SCAN supercell at one k-point, searched from several starting structures in PBEsol, with more supplied afterwards, corrected for its size, and set against HSE06's band edges, with the energies of the states that are stable or nearly so from a larger supercell of 160 atoms", "program": "VASP 6.6.1 for the supercells and the alignment of the band edges, and our DFT code for the host's permittivities, gap in HSE06 and competing phases, with our own scripts for the search, the relaxations and the size correction", "known_error": "As it's run here, against 10 measured levels of interstitials (all in Si or Ge), this method was 0.08 eV off on average, or 7% of the gap (18% at worst), where guessing mid-gap is 27% off. Any that it didn't find in the gap (2) count as at its edge. That passed our mark. The tests of the method as it's run here weren't blind: the calculation, and our rules for which values count, were refined after results on those cases had been seen, though nothing was fitted to them. Formation energies were checked only for 8 interstitial 3d metals in Si, and were 0.43 eV (16%) from measured ones on average, and mostly too low.", "formation_energies": "They are VASP's, all shifted by under 0.01 eV, which is our DFT code's difference from it on single points at a charge of +1, each with its own elements. That is because VASP's PAW files here are lighter."}, "values": {"host_band_gap_in_HSE06_eV": 6.62, "stable_charges": [3, 2, 1, 0, -1, -3], "transition_levels": [{"charges": "+3/+2", "above_valence_band_eV": 2.14, "below_conduction_band_eV": 4.47}, {"charges": "+2/+1", "above_valence_band_eV": 2.21, "below_conduction_band_eV": 4.4}, {"charges": "+1/0", "above_valence_band_eV": 3.6, "below_conduction_band_eV": 3.01}, {"charges": "0/-1", "above_valence_band_eV": 4.7, "below_conduction_band_eV": 1.92}, {"charges": "-1/-3", "below_conduction_band_eV": 1.33}], "formation_energy_with_fermi_level_at_valence_band_top_eV": {"+3": -2.86, "+2": -0.72, "+1": 1.5, "0": 5.1, "-1": 9.8, "-2": 15.28, "-3": 20.37, "-4": 27.62}, "formation_energy_with_fermi_level_in_mid_gap_eV": 4.81, "growth_for_these_energies": {"favours_the_defect": "most", "chemical_potentials_from_elements_at_0_K_eV": {"Al": -1.27}, "in_equilibrium_with": ["elemental Si", "solid Si₃N₄ from the Materials Project", "solid Al₂O₃ from the Materials Project"]}, "unpaired_electrons": {"+3": 0, "+2": 1, "+1": 0, "0": 1, "-1": 0, "-3": 0}, "capture_of_a_carrier": {"charge_before": 0, "captures": "hole", "zero_phonon_line_eV": 3.6, "relaxation_energy_eV": 1.18, "mean_phonon_energy_meV": null, "huang_rhys_factor": null, "classical_barrier_to_nonradiative_capture_eV": null, "emission_peak_if_radiative_eV": 2.42, "emission_width_at_300_K_eV": null}}, "bader_charges": {"method": "Bader's partition of r²SCAN's density in our DFT code, on VASP's structures and spins, in units of e. They are usually much smaller than formal charges.", "doubt": "For this defect, or for many in silicon, our DFT code warned of the partition, or left some electrons in basins without a nucleus. So all these charges may be far off.", "by_the_cell's_charge": {"+3": {"guest": 2.54, "nearest_neighbours": [{"element": "O", "count": 3, "mean_charge": -1.71, "in_the_perfect_crystal": -1.7}, {"element": "N", "count": 2, "mean_charge": -2.43, "in_the_perfect_crystal": -2.41}]}, "+2": {"guest": 1.8, "nearest_neighbours": [{"element": "O", "count": 1, "mean_charge": -1.74, "in_the_perfect_crystal": -1.7}, {"element": "N", "count": 2, "mean_charge": -2.46, "in_the_perfect_crystal": -2.41}]}, "+1": {"guest": 2.54, "nearest_neighbours": [{"element": "O", "count": 1, "mean_charge": -1.73, "in_the_perfect_crystal": -1.7}, {"element": "N", "count": 3, "mean_charge": -2.43, "in_the_perfect_crystal": -2.41}]}, "0": {"guest": 2.54, "nearest_neighbours": [{"element": "O", "count": 1, "mean_charge": -1.76, "in_the_perfect_crystal": -1.7}, {"element": "N", "count": 3, "mean_charge": -2.44, "in_the_perfect_crystal": -2.41}]}, "−1": {"guest": 2.54, "nearest_neighbours": [{"element": "O", "count": 1, "mean_charge": -1.71, "in_the_perfect_crystal": -1.7}, {"element": "N", "count": 3, "mean_charge": -2.43, "in_the_perfect_crystal": -2.41}]}, "−3": {"guest": 2.54, "nearest_neighbours": [{"element": "O", "count": 1, "mean_charge": -1.71, "in_the_perfect_crystal": -1.7}, {"element": "N", "count": 3, "mean_charge": -2.45, "in_the_perfect_crystal": -2.41}]}}}, "second_code": {"method": "Our DFT code repeated the stable states in r²SCAN as single points on VASP's structures and spins, with its own PAW files and its own energies of the elements. It then searched each for a lower electronic state, with the spin free and the atoms held. The structures, the band edges, any change in a larger supercell and any hydrogen-like estimate are taken from the first calculation, so those aren't checked.", "levels_above_valence_band": {"(+3/+2)": {"VASP_eV": 2.14, "dft_eV": 2.18, "difference_as_percent_of_the_gap": 0.6}, "(+2/+1)": {"VASP_eV": 2.21, "dft_eV": 2.27, "difference_as_percent_of_the_gap": 0.9}, "(+1/0)": {"VASP_eV": 3.6, "dft_eV": 3.62, "difference_as_percent_of_the_gap": 0.2}, "(0/−1)": {"VASP_eV": 4.7, "dft_eV": 4.68, "difference_as_percent_of_the_gap": -0.2}, "(−1/−3)": {"difference_as_percent_of_the_gap": -0.3}}, "formation_energy_from_the_elements_in_mid_gap": {"VASP_eV": 3.53, "dft_eV": 3.53, "difference_as_percent": 0.1}, "search_by_charge": {"+3": "It found no state more than 0.05 eV lower.", "+2": "It found no state more than 0.05 eV lower.", "+1": "It found no state more than 0.05 eV lower.", "0": "It found no state more than 0.05 eV lower.", "−1": "It found no state more than 0.05 eV lower.", "−3": "It found no state more than 0.05 eV lower."}}, "g0w0": {"method": "Our DFT code ran G₀W₀ from r²SCAN, without spin–orbit coupling, on the host's own cell, with a k-mesh of 3×3×3, and on the defect's closed shells, with the supercell's 80 sites and one k-point. A closed shell's quasiparticle gives the level with the atoms held, and our own code corrects that for the cell's size, taking its charge as a point. VASP's energy of the relaxation that follows is added where an electron leaves, and subtracted where one arrives. A level that takes several electrons at once is the mean of its steps. These levels weren't converged in the cell's size or checked against measurements, and a d or f level can depend strongly on the functional from which G₀W₀ starts.", "host's_gap_eV": 7.62, "levels": {"(+3/+2)": {"r²SCAN's_level_as_percent_of_HSE06's_gap": 32, "G₀W₀'s_level_above_its_valence_band_eV": 2.69, "as_percent_of_its_gap": 35, "steps": [{"from_charge": 3, "to_charge": 2, "G₀W₀'s_level_with_the_atoms_held_eV": 4.52, "r²SCAN's_relaxation_energy_eV": 1.87, "change_in_a_larger_supercell_eV": 0.04}]}, "(+2/+1)": {"r²SCAN's_level_as_percent_of_HSE06's_gap": 33, "G₀W₀'s_level_above_its_valence_band_eV": 2.29, "as_percent_of_its_gap": 30, "steps": [{"from_charge": 1, "to_charge": 2, "G₀W₀'s_level_with_the_atoms_held_eV": 0.06, "r²SCAN's_relaxation_energy_eV": 2.27, "change_in_a_larger_supercell_eV": -0.04, "doubt": "The guest has a host atom's site at a charge of +1 but not at +2, so this relaxation energy includes that rearrangement."}]}, "(+1/0)": {"r²SCAN's_level_as_percent_of_HSE06's_gap": 54, "G₀W₀'s_level_above_its_valence_band_eV": 4.2, "as_percent_of_its_gap": 55, "steps": [{"from_charge": 1, "to_charge": 0, "G₀W₀'s_level_with_the_atoms_held_eV": 5.66, "r²SCAN's_relaxation_energy_eV": 1.46}]}, "(0/−1)": {"r²SCAN's_level_as_percent_of_HSE06's_gap": 71, "G₀W₀'s_level_above_its_valence_band_eV": 5.14, "as_percent_of_its_gap": 67, "steps": [{"from_charge": -1, "to_charge": 0, "G₀W₀'s_level_with_the_atoms_held_eV": 3.68, "r²SCAN's_relaxation_energy_eV": 1.46}]}}}}, "HSE06": {"method": {"name": "HSE06 supercell at one k-point, with the atoms relaxed from where r²SCAN left them after a search in PBEsol, and from the structures that were supplied afterwards, and corrected for its size, with r²SCAN's changes of energy in a larger supercell of 160 atoms", "program": "Our DFT code, after the semilocal runs in VASP 6.6.1, with our own scripts for the search, the relaxations and the size correction", "known_error": "As it's run here, against 9 measured levels of interstitials (all in Si or Ge), this method was 0.13 eV off on average, or 12% of the gap (28% at worst), where guessing mid-gap is 26% off. Any that it didn't find in the gap (2) count as at its edge. That missed our pass mark, since it lacked over a fifth of the levels. It gave no value for 1 more. The tests of the method as it's run here weren't blind: the calculation, and our rules for which values count, were refined after results on those cases had been seen, though nothing was fitted to them."}, "values": {"host_band_gap_eV": 6.6, "stable_charges": [3, 2, 1, 0, -1, -3], "transition_levels": [{"charges": "+3/+2", "above_valence_band_eV": 2.05, "below_conduction_band_eV": 4.54}, {"charges": "+2/+1", "above_valence_band_eV": 2.12, "below_conduction_band_eV": 4.47}, {"charges": "+1/0", "above_valence_band_eV": 3.6, "below_conduction_band_eV": 3.0}, {"charges": "0/-1", "above_valence_band_eV": 4.61, "below_conduction_band_eV": 1.99}, {"charges": "-1/-3", "below_conduction_band_eV": 1.35}], "capture_of_a_carrier": {"charge_before": 0, "captures": "hole", "zero_phonon_line_eV": 3.6, "relaxation_energy_eV": 1.23, "mean_phonon_energy_meV": null, "huang_rhys_factor": null, "classical_barrier_to_nonradiative_capture_eV": null, "emission_peak_if_radiative_eV": 2.37, "emission_width_at_300_K_eV": null}}}, "DD-RSH-CAM": {"method": {"name": "DD-RSH-CAM supercell at one k-point, with the atoms relaxed from where r²SCAN left them after a search in PBEsol, and from the structures that were supplied afterwards, and corrected for its size, with r²SCAN's changes of energy in a larger supercell of 160 atoms", "program": "Our DFT code, after the semilocal runs in VASP 6.6.1, with our own scripts for the search, the relaxations and the size correction", "known_error": "As it's run here, against 9 measured levels of interstitials (all in Si or Ge), this method was 0.23 eV off on average, or 20% of the gap (54% at worst), and mostly too high, where guessing mid-gap is 26% off. Any that it didn't find in the gap (2) count as at its edge. That missed our pass mark, since it lacked over a fifth of the levels. It gave no value for 1 more. The tests of the method as it's run here weren't blind: the calculation, and our rules for which values count, were refined after results on those cases had been seen, though nothing was fitted to them."}, "values": {"host_band_gap_eV": 8.13, "stable_charges": [3, 2, 1, 0, -1, -3], "transition_levels": [{"charges": "+3/+2", "above_valence_band_eV": 2.68, "below_conduction_band_eV": 5.45}, {"charges": "+2/+1", "above_valence_band_eV": 2.98, "below_conduction_band_eV": 5.14}, {"charges": "+1/0", "above_valence_band_eV": 4.54, "below_conduction_band_eV": 3.59}, {"charges": "0/-1", "above_valence_band_eV": 5.83, "below_conduction_band_eV": 2.3}, {"charges": "-1/-3", "below_conduction_band_eV": 1.73}], "capture_of_a_carrier": {"charge_before": 0, "captures": "hole", "zero_phonon_line_eV": 4.54, "relaxation_energy_eV": 1.21, "mean_phonon_energy_meV": null, "huang_rhys_factor": null, "classical_barrier_to_nonradiative_capture_eV": null, "emission_peak_if_radiative_eV": 3.33, "emission_width_at_300_K_eV": null}}}}, "formation_energy_from_the_elements_in_mid_gap": {"about": "The guest comes from its element at 0 K, and any atom that it replaces returns to its own, so no compound limits their chemical potentials. The Fermi level is in the middle of HSE06's gap, and each method has its own lowest charge there. The elements have r²SCAN's structures and magnetic orders in each method, but for weak moments and moves worth under 0.05 eV, and any change that r²SCAN found in a larger supercell is added in each. Unless it's noted otherwise, the r²SCAN and rev-vdW-DF2 values are VASP's, shifted by our DFT code's difference from it on single points in r²SCAN. The HSE06 value comes from the same code and supercells as its levels, with no dispersion forces. The rev-vdW-DF2 value comes from single points in VASP on r²SCAN's structures and spins, at each charge within 0.5 eV of the lowest in r²SCAN. HSE06's and rev-vdW-DF2's formation energies haven't been checked against measurements.", "r²SCAN": {"program": "VASP, shifted towards our DFT code", "charge": 1, "energy_eV": 3.53}, "HSE06": {"program": "our DFT code", "charge": 1, "energy_eV": 3.61, "by_charge_with_fermi_level_at_valence_band_top_eV": {"+3": -3.86, "+2": -1.81, "+1": 0.31, "0": 3.91, "−1": 8.52, "−3": 19.01}}, "rev-vdW-DF2": {"program": "VASP, shifted towards our DFT code", "charge": 1, "energy_eV": 3.12}, "agreement": {"on_the_sign": "they agree", "spread_eV": 0.49, "spread_as_percent_of_the_mean_size": 14}}, "explaining_quantities": {"about": "These are for the first supercell, and the charges that came out stable, except those whose energy is only an estimate. Each functional relaxes from the last one's structure, and stops once it's predicted to gain under 8 meV more (16 in r²SCAN, after its first step), so distances may be a few hundredths of an Å off its own minimum, or still the last one's. One k-point can split bonds that should be equal, by as much as 6% for a soft centre in a narrow gap, and so a splitting of that size doesn't show a real distortion. A guest's move off its site may be false too. Orbitals are Kohn–Sham ones at the supercell's one k-point, which misses the band edges, and count from that functional's own valence-band top with no correction for the cell's charge, so they aren't transition levels. The nearest atoms needn't all be bonded.", "host_band_edges_on_r²SCAN's_structure_with_the_mean_potentials_aligned": {"r²SCAN": {"valence_band_top_eV": 0.0, "conduction_band_bottom_eV": 5.63}, "HSE06": {"valence_band_top_eV": -0.72, "conduction_band_bottom_eV": 5.9}}, "host_static_permittivity_in_r²SCAN_principal_values": [5.4, 6.1, 6.5], "r²SCAN": {"moments_and_shares": "within VASP's atomic spheres", "by_charge": {"+3": {"nearest_atoms_Å": {"O": [2.03, 2.06, 2.12], "N": [2.07, 2.07]}, "largest_move_of_a_host_atom_Å": 0.54, "the_cell's_moment_μB": 0, "highest_filled_orbital": {"eV": -0.28, "percent_on_the_guest": 0}, "lowest_empty_orbital": {"eV": 4.21, "percent_on_the_guest": 40}}, "+2": {"nearest_atoms_Å": {"O": [2.01, 2.64], "N": [2.1, 2.1]}, "largest_move_of_a_host_atom_Å": 0.29, "the_cell's_moment_μB": 1, "moment_on_the_guest_μB": 0.28, "highest_filled_orbital": {"eV": 1.89, "percent_on_the_guest": 49}, "lowest_empty_orbital": {"eV": 3.94, "percent_on_the_guest": 49}}, "+1": {"nearest_atoms_Å": {"N": [1.77, 1.78, 1.88], "O": [1.83]}, "largest_move_of_a_host_atom_Å": 2.55, "the_cell's_moment_μB": 0, "highest_filled_orbital": {"eV": 0.54, "percent_on_the_guest": 0}, "lowest_empty_orbital": {"eV": 4.12, "percent_on_the_guest": 0}}, "0": {"nearest_atoms_Å": {"N": [1.77, 1.77, 1.85], "O": [1.78]}, "largest_move_of_a_host_atom_Å": 2.48, "the_cell's_moment_μB": 1, "moment_on_the_guest_μB": 0.0, "highest_filled_orbital": {"eV": 2.71, "percent_on_the_guest": 0}, "lowest_empty_orbital": {"eV": 4.47, "percent_on_the_guest": 0}}, "-1": {"nearest_atoms_Å": {"O": [1.75], "N": [1.79, 1.8, 1.85]}, "largest_move_of_a_host_atom_Å": 2.64, "the_cell's_moment_μB": 0, "highest_filled_orbital": {"eV": 2.82, "percent_on_the_guest": 0}, "lowest_empty_orbital": {"eV": 5.54, "percent_on_the_guest": 0}}, "-3": {"no_atom_moved_in_this_functional": true, "nearest_atoms_Å": {"O": [1.71], "N": [1.83, 1.84, 1.88]}, "largest_move_of_a_host_atom_Å": 3.19, "the_cell's_moment_μB": 0, "highest_filled_orbital": {"eV": 2.46, "percent_on_the_guest": 1}, "lowest_empty_orbital": {"eV": 5.87, "percent_on_the_guest": 1}}}}, "HSE06": {"moments_and_shares": "Hirshfeld's and Voronoi's, in our DFT code", "by_charge": {"+3": {"nearest_atoms_Å": {"O": [2.03, 2.06, 2.12], "N": [2.07, 2.07]}, "largest_move_of_a_host_atom_Å": 0.53, "the_cell's_moment_μB": 0, "highest_filled_orbital": {"eV": -0.3, "percent_on_the_guest": 0}, "lowest_empty_orbital": {"eV": 5.08, "percent_on_the_guest": 34}}, "+2": {"nearest_atoms_Å": {"O": [2.01, 2.63], "N": [2.09, 2.09]}, "largest_move_of_a_host_atom_Å": 0.3, "the_cell's_moment_μB": 1, "moment_on_the_guest_μB": 0.51, "highest_filled_orbital": {"eV": 2.18, "percent_on_the_guest": 52}, "lowest_empty_orbital": {"eV": 4.63, "percent_on_the_guest": 48}}, "+1": {"nearest_atoms_Å": {"N": [1.77, 1.77, 1.88], "O": [1.83]}, "largest_move_of_a_host_atom_Å": 2.55, "the_cell's_moment_μB": 0, "highest_filled_orbital": {"eV": 0.68, "percent_on_the_guest": 0}, "lowest_empty_orbital": {"eV": 5.12, "percent_on_the_guest": 1}}, "0": {"nearest_atoms_Å": {"N": [1.77, 1.77, 1.85], "O": [1.78]}, "largest_move_of_a_host_atom_Å": 2.48, "the_cell's_moment_μB": 1, "moment_on_the_guest_μB": 0.02, "highest_filled_orbital": {"eV": 3.0, "percent_on_the_guest": 1}, "lowest_empty_orbital": {"eV": 5.33, "percent_on_the_guest": 1}}, "-1": {"nearest_atoms_Å": {"O": [1.75], "N": [1.79, 1.8, 1.85]}, "largest_move_of_a_host_atom_Å": 2.64, "the_cell's_moment_μB": 0, "highest_filled_orbital": {"eV": 3.08, "percent_on_the_guest": 1}, "lowest_empty_orbital": {"eV": 6.51, "percent_on_the_guest": 1}}, "-3": {"nearest_atoms_Å": {"O": [1.71], "N": [1.83, 1.84, 1.89]}, "largest_move_of_a_host_atom_Å": 3.19, "the_cell's_moment_μB": 0, "highest_filled_orbital": {"eV": 2.83, "percent_on_the_guest": 1}, "lowest_empty_orbital": {"eV": 6.83, "percent_on_the_guest": 2}}}}, "DD-RSH-CAM": {"moments_and_shares": "Hirshfeld's and Voronoi's, in our DFT code", "by_charge": {"+3": {"nearest_atoms_Å": {"N": [2.06, 2.06], "O": [2.06, 2.09, 2.09]}, "largest_move_of_a_host_atom_Å": 0.59, "the_cell's_moment_μB": 0, "highest_filled_orbital": {"eV": -0.32, "percent_on_the_guest": 0}, "lowest_empty_orbital": {"eV": 6.55, "percent_on_the_guest": 36}}, "+2": {"nearest_atoms_Å": {"O": [2.0, 2.57], "N": [2.07, 2.07]}, "largest_move_of_a_host_atom_Å": 0.33, "the_cell's_moment_μB": 1, "moment_on_the_guest_μB": 0.52, "highest_filled_orbital": {"eV": 2.44, "percent_on_the_guest": 54}, "lowest_empty_orbital": {"percent_on_the_guest": 48}}, "+1": {"nearest_atoms_Å": {"N": [1.76, 1.77, 1.87], "O": [1.83]}, "largest_move_of_a_host_atom_Å": 2.51, "the_cell's_moment_μB": 0, "highest_filled_orbital": {"eV": 0.8, "percent_on_the_guest": 0}, "lowest_empty_orbital": {"eV": 6.82, "percent_on_the_guest": 1}}, "0": {"nearest_atoms_Å": {"N": [1.76, 1.77, 1.85], "O": [1.78]}, "largest_move_of_a_host_atom_Å": 2.45, "the_cell's_moment_μB": 1, "moment_on_the_guest_μB": 0.02, "highest_filled_orbital": {"eV": 3.34, "percent_on_the_guest": 1}, "lowest_empty_orbital": {"eV": 7.09, "percent_on_the_guest": 1}}, "-1": {"nearest_atoms_Å": {"O": [1.74], "N": [1.79, 1.79, 1.85]}, "largest_move_of_a_host_atom_Å": 2.65, "the_cell's_moment_μB": 0, "highest_filled_orbital": {"eV": 3.52, "percent_on_the_guest": 1}, "lowest_empty_orbital": {"eV": 8.21, "percent_on_the_guest": 1}}, "-3": {"nearest_atoms_Å": {"O": [1.7], "N": [1.82, 1.84, 1.9]}, "largest_move_of_a_host_atom_Å": 3.2, "the_cell's_moment_μB": 0, "highest_filled_orbital": {"eV": 3.15, "percent_on_the_guest": 1}, "lowest_empty_orbital": {"eV": 8.46, "percent_on_the_guest": 2}}}}}, "structure": {"host": {"relaxed_in": "r²SCAN", "relaxed_by": "our DFT code", "cell": {"a": 8.885, "b": 5.501, "c": 4.856}, "sites": [["Si", "8b", 0.1768, 0.1507, 0], ["O", "4a", 0, 0.2111, 0.0515], ["N", "8b", 0.2182, 0.1241, 0.6551]], "starting_structure": "a measured one from the Crystallography Open Database"}, "defect_in_r²SCAN": {"supercell_vectors_Å": [[8.885, -5.501, 0.0], [-8.885, -5.501, 0.0], [0.0, -5.501, -9.712]], "the_16_nearest_atoms_from_the_guest_by_charge_Å": {"+3": [["O", 0.0, -2.03, -0.08], ["O", 0.0, 0.55, -1.99], ["N", -1.78, 0.97, 0.4], ["N", 1.78, 0.98, 0.41], ["O", 0.0, 0.41, 2.08], ["Si", -1.61, 0.91, 2.2], ["Si", 1.61, 0.92, 2.2], ["O", 0.0, 2.9, 0.02], ["Si", 2.99, -0.17, -0.27], ["Si", -2.99, -0.17, -0.27], ["N", 2.56, -1.63, 0.53], ["N", -2.56, -1.64, 0.52], ["Si", -1.57, 2.66, -0.27], ["Si", 1.57, 2.66, -0.27], ["N", 2.52, -0.31, -1.91], ["N", -2.52, -0.31, -1.91]], "+2": [["O", 0.0, -0.62, -1.92], ["N", 1.76, -0.94, 0.66], ["N", -1.76, -0.94, 0.66], ["O", 0.0, -0.47, 2.6], ["O", 0.0, 2.77, 0.3], ["O", 0.0, -2.88, 0.18], ["Si", 2.89, 0.28, -0.03], ["Si", -2.89, 0.28, -0.03], ["N", 2.45, 0.4, -1.68], ["N", -2.45, 0.4, -1.68], ["Si", -1.59, -2.59, -0.04], ["Si", 1.59, -2.59, -0.04], ["Si", 1.58, -0.85, 2.45], ["Si", -1.58, -0.85, 2.45], ["Si", 1.61, -0.9, -2.44], ["Si", -1.61, -0.9, -2.44]], "+1": [["N", -0.24, -1.6, 0.71], ["N", -0.96, 1.32, 0.71], ["O", 1.74, 0.48, -0.26], ["N", -0.17, -0.05, -1.87], ["Si", 1.52, 0.93, -2.0], ["Si", 0.08, -1.67, 2.36], ["Si", -1.25, 1.12, 2.37], ["Si", -1.19, -2.76, -0.07], ["Si", 0.09, -1.66, -2.55], ["Si", -1.24, 2.79, -0.08], ["Si", -1.24, 1.14, -2.57], ["N", -0.29, -0.13, 3.08], ["N", -0.79, 2.61, -1.76], ["Si", 3.37, 0.0, -0.1], ["O", 1.69, -1.83, -2.28], ["N", -0.8, -2.87, -1.76]], "0": [["N", 0.37, -1.49, 0.87], ["N", 0.36, -0.01, -1.73], ["O", -1.69, 0.37, 0.41], ["N", 0.64, 1.5, 0.86], ["Si", -1.33, 2.12, 0.83], ["Si", -0.02, -1.52, -2.39], ["Si", -0.03, -1.55, 2.5], ["Si", 1.3, -2.64, 0.07], ["Si", 1.29, 1.24, -2.38], ["Si", 1.17, 1.27, 2.5], ["Si", 1.25, 2.93, 0.05], ["O", -1.59, -1.83, -2.08], ["N", 0.3, -0.01, 3.25], ["Si", -3.29, 0.1, 0.08], ["N", 0.9, -2.76, -1.61], ["N", 0.92, 2.76, -1.62]], "-1": [["O", -1.63, 0.32, 0.56], ["N", 0.4, -0.06, -1.74], ["N", 0.42, -1.54, 0.83], ["N", 0.79, 1.46, 0.81], ["Si", -1.07, 2.39, 0.68], ["Si", 0.05, -1.57, -2.41], ["Si", 0.03, -1.62, 2.46], ["Si", 1.24, 1.22, 2.46], ["Si", 1.35, 1.15, -2.44], ["Si", 1.36, -2.69, 0.05], ["Si", -3.17, 0.07, 0.13], ["Si", 1.37, 2.86, -0.03], ["O", -1.53, -1.91, -2.11], ["N", 0.39, -0.08, 3.2], ["N", 1.06, 2.71, -1.72], ["N", 0.98, -2.82, -1.64]], "-3": [["O", 1.65, 0.37, 0.25], ["N", -0.41, -0.23, -1.77], ["N", -0.36, -1.64, 0.75], ["N", -1.14, 1.24, 0.85], ["Si", 0.02, -1.73, 2.38], ["Si", 0.03, -1.7, -2.45], ["Si", -1.32, 0.97, -2.51], ["Si", -1.36, 1.06, 2.56], ["Si", -1.27, -2.83, -0.03], ["Si", -1.55, 2.75, -0.03], ["N", -1.0, 2.47, -1.69], ["Si", -3.08, 0.65, 0.38], ["Si", 3.18, -0.05, -0.02], ["N", -0.35, -0.23, 3.15], ["O", 1.62, -2.02, -2.24], ["N", -0.85, -2.99, -1.7]]}}}, "notes": {"on all the methods": ["Charges from +3 to −5 were calculated, in a supercell of 80 atoms whose images lie 10.4 Å apart. There, at one mean-value k-point, away from Γ, VASP relaxed 142 defect structures with PBEsol, and then, with r²SCAN, the best at each charge that the defect held. A relaxation stops, often at its first step in the second functional, once it is predicted to gain under 4 meV more in the first or 8 meV in the second (16 after its first step), and that gain is counted. One that runs out of steps may have up to 50 meV left. The size correction (after Kumagai and Oba) uses a static permittivity of 5.4 to 6.5 by axis. Of the structures in PBEsol, 68 began from random places, at charges of +3, +2, +1, 0, −1, −2 and −4, and one of these came to no usable end. Where PBEsol left other forms near the best there, the lowest few were relaxed in r²SCAN too. Last, 15 in PBEsol began from the best structure of a nearby charge, which led to a lower state at a charge of −3, −4 and −5. That stage, with its finds carried to nearby charges, lowered the first supercell's own state by 1.26 eV at 0, 1.34 eV at −1, 1.84 eV at −2, 3.24 eV at −3, 2.02 eV at −4 and 2.24 eV at −5. Since the first supercell's size can decide between close structures, three more of them, at charges of +3, +2 and +1, were relaxed in r²SCAN in a larger one too. No clearly lower state came of that. After all that, six more structures were supplied, since other runs of ours suggested a lower state or a further stable charge. At +1 there was one that we had reached by relaxations, at this charge or others, from a structure that a separate search of ours by DFT had found for the same defect in another supercell. At 0, −1, −2, −3 and −4 there were five that we had reached by relaxations, at this charge or others, from a starting structure with the guest in a host atom's place and that atom beside it. Each was relaxed in r²SCAN in the first supercell and, if it was sound there, in the larger one, which decides. That lowered r²SCAN's own state by 0.53 eV at +1, 0.70 eV at 0, 0.62 eV at −1, 0.45 eV at −2, 0.97 eV at −3 and 0.87 eV at −4. Each form that we had reached so was also tried in PBEsol at any nearby charge where it seemed promising, and only the best were supplied.", "But for what was supplied, only its likeliest places and some random ones were calculated, so a lower one may have been missed.", "A guest that takes a host atom's site, and leaves that atom between the others, can count as this defect too, but the search often misses such forms. The values aren't compared with those of the two as separate defects, which may cost less.", "At a charge of +1, 0, −1 and −3 it has in effect taken one Si's site in the first supercell, so the atom without a site is the host's.", "Only the nearest neighbours are listed, so longer bonds may be left out.", "Every value leaves out spin–orbit coupling, which in r²SCAN hardly changes the host's gap.", "The host was relaxed with its symmetry kept. On a coarser k-mesh that both codes took, VASP's gap with the supercell's PAW files differs from our DFT code's in HSE06 by +0.005 eV (+0.1%), and in DD-RSH-CAM by +0.015 eV (+0.2%).", "DD-RSH-CAM's share of exact exchange comes from the electronic permittivity in r²SCAN, and wasn't made self-consistent. Fitted to the screening in the random-phase approximation on r²SCAN's bands, its inverse range is 1.41 Å⁻¹.", "The search can still miss a lower structure. In 91 settled defects of a random sample, twelve further random starting structures at each charge that they held lowered the least energy at some Fermi level by over 0.1 eV in 11, in r²SCAN's first supercell. The median of those falls was 0.4 eV (17% of the gap), and the largest 1.9 eV. Counting unstable charges too, 27 of 424 states fell by over 0.1 eV. This record's values include no such further random structures.", "To scale any error here, 0.1 eV is 1.5% of this crystal's gap in HSE06. The tests and other runs of ours that the methods' notes cite mostly used earlier builds of the programs."], "on r²SCAN": ["Aligned by the mean electrostatic potential, HSE06's valence-band top lies 0.72 eV below r²SCAN's, and its conduction-band bottom 0.27 eV above r²SCAN's, whose gap is 5.63 eV with the supercell's settings. Unless it is said below, a deep level stays put while those edges move, so its depth changes by that edge's shift.", "With r²SCAN, VASP also relaxed the states that are stable or nearly so in a larger supercell, of 160 atoms whose images lie 13.2 Å apart, and corrected them likewise. That changed their energies by −0.03 eV at +3, +0.02 eV at +2, −0.02 eV at +1, −0.02 eV at 0, −0.02 eV at −1, +0.07 eV at −2, +0.08 eV at −3 and +0.22 eV at −4. The results include those changes, while the structures and the relaxation that follows a capture are the first cell's. Any other charge takes the change of the nearest one that was repeated. Counting from the valence-band top, the first cell alone gave (+3/+2) at 2.10 eV; (+2/+1) at 2.25 eV; (+1/0) at 3.60 eV; (0/−1) at 4.70 eV; (−1/−3) at 5.24 eV.", "The level (−1/−3) takes more than one electron at once (negative U), and there the charge −2 lies 0.19 eV higher.", "At a charge of +3, it has 3 O at 2.03 to 2.12 Å and 2 N at 2.07 Å. At a charge of +2, with one unpaired electron and 54% of the atoms' spin on one Al, it has 1 O at 2.01 Å and 2 N at 2.10 Å. At a charge of +1, it has 3 N at 1.77 to 1.88 Å and 1 O at 1.83 Å, and one Si atom has moved 2.6 Å away from it. At a charge of 0, with one unpaired electron and 64% of the atoms' spin on one Si, it has 3 N at 1.77 to 1.85 Å and 1 O at 1.78 Å, and one Si atom has moved 2.5 Å away from it. At a charge of −1, it has 1 O at 1.75 Å and 3 N at 1.79 to 1.85 Å, and one Si atom has moved 2.6 Å away from it.", "From its element at 0 K, whatever else that would form, it costs 1.28 eV less.", "At a charge of 0 the defect can capture a hole from the valence-band top, which frees 3.60 eV. The atoms then rearrange, by 15.7 amu^½ Å in mass-weighted distance, and give 1.18 eV to phonons, so the emission peaks at 2.42 eV. Of that relaxation, 0.26 eV is the correction for the cell's size, mostly for the ions' polarisation beyond it. The motion and its forces are only those within the cell. An atom moves by 1.5 Å or more, even to the nearest copy of the final structure. Any error in HSE06's gap passes into these energies. So this capture's relaxation may include a step from one well to another, which one pair of parabolas doesn't describe, and no phonon energy, Huang–Rhys factor, barrier or width is given. The hole is taken from its band's edge, though by this method it first traps itself in this crystal, by 0.26 eV, which would lower the zero-phonon line by as much. In our tests of an earlier version of this method in GaN, emission peaks were 0.15 to 0.9 eV too low, or 4 to 26% of its gap.", "With the Fermi level at the valence-band top, the formation energy is 35.78 eV at a charge of −5. By these runs that charge is never stable, and in a larger cell the defect may not keep it.", "N₂ and O₂ are taken as no richer than at 1000 K and 1 bar, and all else is at 0 K. With the Fermi level less than 0.95 eV above the valence-band top its energy is below zero, so it would form until it had pushed the Fermi level back.", "The size correction reaches 3.5 eV in the first supercell, so the energy at a charge of +3, +2, −3 and −4 is less sure. The charge +2 is stable by only 0.04 eV, which is within this method's error, so it may not be stable at all. Its structure at a charge of −3 isn't described here, and may differ by bonds that are broken or made. HSE06 often makes so wide a gap too narrow, by a few tenths of an eV or, in the widest, by over 2 eV, so levels may lie further from one edge or both than is given, and one just inside the true gap may be missed. The edges' error also passes into the formation energies of charged states, and of those with a shallow or localised carrier.", "The chemical potentials rest on energies at 0 K in r²SCAN, by our DFT code, of the elements, the host and any competing phases, each relaxed within its symmetry and searched for lower magnetic states in small cells. Those phases were picked from lists of known and predicted crystals by earlier calculations and learned potentials' estimates, so one may have been missed. Unmeasured cells that seem to be only the host with a little of the guest weren't counted.", "Between the charges +1 and 0 this Al's Bader charge changes by only 0.01 e, so the carriers that make that difference probably lie mostly on the host's atoms.", "Between the charges 0 and −1 this Al's Bader charge changes by only 0.01 e, so the carriers that make that difference probably lie mostly on the host's atoms."], "on HSE06": ["Our DFT code then relaxed the perfect cell and 15 of the defect's structures in HSE06, on the same lattice. The perfect cell's atoms hardly moved. The valence-band top and the gap of 6.60 eV are HSE06's by our DFT code for the crystal's own cell, whose atoms were relaxed likewise, but on a k-mesh and with its symmetry kept. That narrowed the gap by 0.02 eV.", "At each structure's end our DFT code searched for a lower electronic state, with the net spin free. The atoms were held in that search, so it can miss a state that is lower only once they have moved. For the states that count it found none more than 0.03 eV lower.", "Last, this hybrid relaxed the defect straight from each supplied structure. At +1, 0, −1, −2, −3 and −4 that gave the state that counts, whose gain on relaxing is from there.", "With r²SCAN, VASP also relaxed the states that are stable or nearly so in a larger supercell, of 160 atoms whose images lie 13.2 Å apart, and corrected them likewise. That changed their energies by −0.03 eV at +3, +0.02 eV at +2, −0.02 eV at +1, −0.02 eV at 0, −0.02 eV at −1, +0.07 eV at −2, +0.08 eV at −3 and +0.22 eV at −4. HSE06 wasn't run in that cell, and its energies at those charges are given the same changes. Any other charge takes the change of the nearest one that was repeated.", "It takes more than one electron at once (negative U), and there the charge −2 lies 0.23 eV higher.", "At a charge of +3, it has 3 O at 2.03 to 2.12 Å and 2 N at 2.07 Å. At a charge of +2, with one unpaired electron and 51% of the atoms' spin on one Al, it has 1 O at 2.01 Å and 2 N at 2.09 Å. At a charge of +1, it has 3 N at 1.77 to 1.88 Å and 1 O at 1.83 Å, and one Si atom has moved 2.6 Å away from it. At a charge of 0, with one unpaired electron and 58% of the atoms' spin on one Si, it has 3 N at 1.77 to 1.85 Å and 1 O at 1.78 Å, and one Si atom has moved 2.5 Å away from it. At a charge of −1, it has 1 O at 1.75 Å and 3 N at 1.79 to 1.85 Å, and one Si atom has moved 2.6 Å away from it.", "The defect's own relaxation in HSE06 gained 0.01 eV at +3, 0.01 eV at +2, 0.01 eV at +1, 0.01 eV at 0, 0.01 eV at −1, 0.01 eV at −2, 0.01 eV at −3, 0.04 eV at −4 and 0.01 eV at −5.", "At a charge of 0 the defect can capture a hole from the valence-band top, which frees 3.60 eV. The atoms then rearrange, by 15.7 amu^½ Å in mass-weighted distance, and give 1.23 eV to phonons, so the emission peaks at 2.37 eV. Of that relaxation, 0.26 eV is the correction for the cell's size, mostly for the ions' polarisation beyond it. The motion and its forces are only those within the cell. An atom moves by 1.5 Å or more, even to the nearest copy of the final structure. Any error in HSE06's gap passes into these energies. So this capture's relaxation may include a step from one well to another, which one pair of parabolas doesn't describe, and no phonon energy, Huang–Rhys factor, barrier or width is given. This hybrid's light, as it's calculated here, wasn't checked against measurement.", "The charge +2 is stable by only 0.04 eV, which is within this method's error, so it may not be stable at all. HSE06 often makes so wide a gap too narrow, by a few tenths of an eV or, in the widest, by over 2 eV, so levels may lie further from one edge or both than is given, and one just inside the true gap may be missed."], "on DD-RSH-CAM": ["Our DFT code then relaxed the perfect cell and 15 of the defect's structures in DD-RSH-CAM, on the same lattice. The perfect cell's atoms moved by up to 0.09 Å, which gained 0.27 eV, and the defect's structures were given the same moves beforehand. The valence-band top and the gap of 8.13 eV are DD-RSH-CAM's by our DFT code for the crystal's own cell, whose atoms were relaxed likewise, but on a k-mesh and with its symmetry kept. That narrowed the gap by 0.09 eV. DD-RSH-CAM's share of exact exchange falls from 100% at short range to 31% at long range, which is the inverse of the crystal's electronic permittivity, and is half way between at 0.3 Å.", "At each structure's end our DFT code searched for a lower electronic state, with the net spin free. The atoms were held in that search, so it can miss a state that is lower only once they have moved. For the states that count it found none more than 0.03 eV lower.", "Last, this hybrid relaxed the defect straight from each supplied structure. At +1, 0, −1, −2, −3 and −4 that gave the state that counts, whose gain on relaxing is from there.", "With r²SCAN, VASP also relaxed the states that are stable or nearly so in a larger supercell, of 160 atoms whose images lie 13.2 Å apart, and corrected them likewise. That changed their energies by −0.03 eV at +3, +0.02 eV at +2, −0.02 eV at +1, −0.02 eV at 0, −0.02 eV at −1, +0.07 eV at −2, +0.08 eV at −3 and +0.22 eV at −4. DD-RSH-CAM wasn't run in that cell, and its energies at those charges are given the same changes. Any other charge takes the change of the nearest one that was repeated.", "As the Fermi level rises through the gap, the defect's charge goes from +3 to +2, then +1, then 0, then −1, then −3. (+3/+2) lies 2.68 eV above the valence-band top and 5.45 eV below the conduction-band bottom. (+2/+1) lies 2.98 eV above the valence-band top and 5.14 eV below the conduction-band bottom. (+1/0) lies 4.54 eV above the valence-band top and 3.59 eV below the conduction-band bottom. (0/−1) lies 5.83 eV above the valence-band top and 2.30 eV below the conduction-band bottom. (−1/−3) lies 6.40 eV above the valence-band top and 1.73 eV below the conduction-band bottom. It takes more than one electron at once (negative U), and there the charge −2 lies 0.22 eV higher.", "That puts (+3/+2) 4.47 eV, (+2/+1) 4.40 eV, (+1/0) 3.01 eV, (0/−1) 1.92 eV and (−1/−3) 1.33 eV below HSE06's conduction-band bottom.", "At a charge of +3, it has 3 O at 2.06 to 2.09 Å and 2 N at 2.06 Å. At a charge of +2, with one unpaired electron and 52% of the atoms' spin on one Al, it has 1 O at 2.00 Å and 2 N at 2.07 Å. At a charge of +1, it has 3 N at 1.76 to 1.87 Å and 1 O at 1.83 Å, and one Si atom has moved 2.5 Å away from it. At a charge of 0, with one unpaired electron and 59% of the atoms' spin on one Si, it has 3 N at 1.76 to 1.85 Å and 1 O at 1.78 Å, and one Si atom has moved 2.5 Å away from it. At a charge of −1, it has 1 O at 1.74 Å and 3 N at 1.79 to 1.85 Å, and one Si atom has moved 2.6 Å away from it.", "The defect's own relaxation in DD-RSH-CAM gained 0.06 eV at +3, 0.08 eV at +2, 0.05 eV at +1, 0.10 eV at 0, 0.07 eV at −1, 0.09 eV at −2, 0.11 eV at −3, 0.15 eV at −4 and 0.14 eV at −5.", "At a charge of 0 the defect can capture a hole from the valence-band top, which frees 4.54 eV. The atoms then rearrange, by 15.6 amu^½ Å in mass-weighted distance, and give 1.21 eV to phonons, so the emission peaks at 3.33 eV. Of that relaxation, 0.27 eV is the correction for the cell's size, mostly for the ions' polarisation beyond it. The motion and its forces are only those within the cell. An atom moves by 1.5 Å or more, even to the nearest copy of the final structure. Any error in DD-RSH-CAM's gap passes into these energies. So this capture's relaxation may include a step from one well to another, which one pair of parabolas doesn't describe, and no phonon energy, Huang–Rhys factor, barrier or width is given. This hybrid's light, as it's calculated here, wasn't checked against measurement.", "In our tests on oxides of Zn, Cd or main-group metals, DD-RSH-CAM's gap was usually wider than the measured one, in nine of them by 0.7 eV on average. So this gap may be too wide, and levels may lie nearer one edge or both than is given."]}, "run_times": ["HSE06 single point, with a search for lower states, in our DFT code (80 atoms): 14 s on one H200.", "HSE06 relaxation, with a search for lower states, in our DFT code, 7 runs (80 to 81 atoms): 10 to 25 s each on one H200.", "HSE06 band edges of the host in our DFT code (10 atoms): 11 s on 16 vCPUs (AMD EPYC).", "HSE06 relaxation of the host's own cell in our DFT code (10 atoms): 100 s on 8 vCPUs (Intel Xeon).", "HSE06 band edges of the host in our DFT code (10 atoms): 27 s on 8 vCPUs (Intel Xeon).", "HSE06 relaxation, with a search for lower states, in our DFT code, 3 runs (81 atoms): 337 to 527 s each on 8 vCPUs (AMD EPYC, Intel Xeon).", "DD-RSH-CAM single point, with a search for lower states, in our DFT code (80 atoms): 16 s on one H200.", "DD-RSH-CAM relaxation, with a search for lower states, in our DFT code, 7 runs (80 to 81 atoms): 15 to 26 s each on one H200.", "DD-RSH-CAM band edges of the host in our DFT code (10 atoms): 16 s on 16 vCPUs (AMD EPYC).", "DD-RSH-CAM relaxation of the host's own cell in our DFT code (10 atoms): 52 s on 8 vCPUs (AMD EPYC).", "DD-RSH-CAM band edges of the host in our DFT code (10 atoms): 79 s on 8 vCPUs (Intel Xeon).", "DD-RSH-CAM relaxation, with a search for lower states, in our DFT code, 3 runs (81 atoms): 1,266 to 2,118 s each on 8 vCPUs (Intel Xeon).", "HSE06 relaxation, with a search for lower states, in our DFT code, 7 runs (81 atoms): 14 to 21 s each on one H100.", "HSE06 single point, with a search for lower states, in our DFT code (81 atoms): 10 s on one H100.", "DD-RSH-CAM relaxation, with a search for lower states, in our DFT code, 7 runs (81 atoms): 21 to 34 s each on one H100.", "DD-RSH-CAM single point, with a search for lower states, in our DFT code (81 atoms): 11 s on one H100.", "HSE06 single point of a reference in our DFT code (1 atoms): 11 s on 8 vCPUs (AMD EPYC).", "r²SCAN single point, with a search for lower states, in our DFT code, 7 runs (80 to 81 atoms): 29 to 103 s each on 8 vCPUs (AMD EPYC, AMD EPYC 9755).", "r²SCAN single point of a reference in our DFT code (1 atoms): 3 s on 8 vCPUs (AMD EPYC).", "G₀W₀ of the host in our DFT code (10 atoms): 10 s on 16 vCPUs (AMD EPYC).", "G₀W₀ of a doped supercell in our DFT code, 3 runs (81 atoms): 45 to 142 s each on 16 vCPUs (AMD EPYC, Intel Xeon)."]}